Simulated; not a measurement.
{"formula": "BaY2CuO5", "space_group": "Pnma", "property": "a calculation that gave no result", "of": "the electronic and static permittivities, Born charges and optical vibrations at Γ", "method": {"name": "the dielectric response, starting from the crystal as relaxed in PBE0", "program": "Our DFT code and perhaps 0.2.0", "in_general": "Perturbation theory gives the electronic permittivity and, except in most magnets, the Born charges. Where it can't take the ground state's functional, another stands in. Harmonic vibrations give the ions' part. Against measurements, r²SCAN's electronic permittivity was typically 5% off (HSE06's 2%), at worst 31% high or 66% low, and the top frequency 3%. Across 120 crystals, r²SCAN's static permittivity was typically 4% off below 20, and 21% above. Our DFT code gives the electrons' response and force constants. A repeat uses VASP. Our own scripts take slopes where runs give only forces or Berry phases, impose symmetry and sum rules, find the modes, and apply Gonze and Lee's formulas."}, "notes": ["Its times may leave out other runs that it had begun."], "structure": {"cell": {"a": 12.139, "b": 5.648, "c": 7.155}, "sites": [["Ba", "4c", 0.0953, 0.25, 0.0687], ["Y", "4c", 0.2124, 0.25, 0.6148], ["Y", "4c", 0.4263, 0.25, 0.8957], ["Cu", "4c", 0.3398, 0.25, 0.2844], ["O", "4c", 0.4005, 0.25, 0.5815], ["O", "8d", 0.0683, 0.5072, 0.663], ["O", "8d", 0.2281, 0.0047, 0.355]], "relaxed_in": "PBE0", "starting_structure": "a measured one from the Crystallography Open Database"}, "notes_on_the_results": {"notes": ["It was stopped before it finished."]}, "run_times": {"this_calculation": ["Our DFT code, PBE0 single point (72 atoms, 8 k-points, spin-polarised): 2.6 min on 16 vCPUs (AMD EPYC).", "Our DFT code, PBE0 DFPT permittivity and Born charges with their ground state, unfinished (72 atoms, 8 k-points, spin-polarised): 12 h on 32 vCPUs (Intel Xeon).", "Together these used 378 vCPU-hours."]}}